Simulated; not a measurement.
{"formula": "Rb3Lu(BO3)2", "space_group": "P-3m1", "property": "spin–orbit splittings at the band edges", "method": {"name": "r²SCAN with spin–orbit coupling", "program": "dft", "known_error": "In our tests on 11 semiconductors with no atom heavier than tellurium, r²SCAN's split-off energies were typically 5% under the measured ones (in Carrier and Wei, arXiv:cond-mat/0403409), while its gaps are usually too narrow, and its spin splittings have had only one test against measurement (Sakano et al., arXiv:1205.3005)."}, "notes": ["The bands, and so the gap, were made self-consistent with spin–orbit coupling, with no atom moved.", "The crystal has an inversion, which with time reversal keeps every level twofold, so no band's spins are split.", "r²SCAN puts lutetium's filled 4f level too high, so it may form the valence top here or mix into it, where a real crystal's doesn't.", "The remaining notes are on the crystal's structure and ground state.", "The gap in r²SCAN is typically 20 to 30% too narrow, by our tests."], "structure": {"cell": {"a": 5.555, "c": 7.04}, "sites": [["Rb", "1a", 0, 0, 0], ["Rb", "2d", "1/3", "2/3", 0.2419], ["Lu", "1b", 0, 0, 0.5], ["B", "2d", "1/3", "2/3", 0.6841], ["O", "6i", 0.1891, 0.8109, 0.6852]], "relaxed_in": "r²SCAN", "starting_structure": "a guess, made by putting other elements into another crystal's structure, and relaxing or resizing it with learned potentials"}, "values": {"r²SCAN_gap_without_the_coupling_eV": 3.28, "r²SCAN_gap_with_the_coupling_eV": 3.28, "valence_top_at": "Γ", "conduction_bottom_at": "Γ", "valence_spin_splitting_meV": 0, "valence_spin_splitting_coefficient_α_eV_Å": 0, "conduction_spin_splitting_meV": 0, "conduction_spin_splitting_coefficient_α_eV_Å": 0}, "ground_state": {"method": "r²SCAN", "program": "dft", "energy_above_hull_meV_per_atom": 0, "magnetic_order": "none"}, "notes_on_the_results": {"notes": ["Without the coupling, neither edge is a threefold level that lies clear of the other bands, so no split-off energy is given."]}, "run_times": {"this_property": ["r²SCAN+SOC single point with band energies (12 atoms, 4×4×4 k-mesh, with a search for the band edges over many further k-points): 8 s on 16 vCPUs (AMD EPYC)."]}}